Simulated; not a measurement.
{"formula": "AsTe", "space_group": "Fm-3m", "property": "relaxed structure and formation energy", "method": {"name": "r²SCAN+rVV10", "program": "dft", "known_error": "On compounds with a large volume per atom in our tests, it missed measured formation enthalpies by 0.06 eV per atom and volumes by 1.7% on average."}, "notes": ["A learned potential took the relaxation's first steps, and DFT finished it. No distortion of lower symmetry was looked for, except any that an order of spins or orbitals brings, so the crystal may be unstable against one.", "The values with spin–orbit coupling rest on a further run, with no atom moved. All the others leave it out.", "The hull is built from a list of measured and predicted phases of these elements, in the same method. Most of those were relaxed by a learned potential and then loosely by DFT, which in a few left the potential's cell as it was.", "The states at the Fermi level are averaged over about 0.1 eV.", "The formation energy is relative to grey As and trigonal Te.", "A real form can lie above another if it is made at high pressure or temperature. DFT can also misrank two forms, as r²SCAN puts rutile above anatase, and hcp Co above bcc."], "structure": {"cell": {"a": 5.875}, "sites": [["As", "4a", 0, 0, 0], ["Te", "4b", 0.5, 0.5, 0.5]], "relaxed_in": "r²SCAN+rVV10", "before_relaxation": {"source": "a calculated one from the Materials Project", "space_group": "Fm-3m", "cell": {"a": 5.935}, "sites": [["As", "4a", 0, 0, 0], ["Te", "4b", 0.5, 0.5, 0.5]]}}, "values": {"formation_energy_eV_per_atom": 0.119, "energy_above_hull_meV_per_atom": 125, "cohesive_energy_eV_per_atom": 2.66, "band_gap_eV": 0.0, "states_at_fermi_level_per_eV_per_atom": 0.48, "unenhanced_sommerfeld_coefficient_mJ_per_K2_per_mol_of_atoms": 1.12, "density_g_per_cm3": 6.63, "volume_Å3_per_atom": 25.35, "magnetic_order": "none", "formation_energy_with_spin_orbit_eV_per_atom": 0.124, "band_gap_with_spin_orbit_eV": 0.0, "states_at_fermi_level_with_spin_orbit_per_eV_per_atom": 0.48, "dimensions_of_bonding": 3, "is_polar": false, "nearest_neighbours_Å": {"As–Te": 2.94}, "neighbours": {"As": "6 Te at 2.94 Å", "Te": "6 As at 2.94 Å"}, "lowest_mixture_of_other_formulas": [{"formula": "As2Te3", "space_group": "C2/m", "share_of_atoms": 0.833, "formation_energy_eV_per_atom": -0.007, "structure_is_from": "the Materials Project"}, {"formula": "As", "share_of_atoms": 0.167}], "energy_above_that_mixture_meV_per_atom": 125}, "notes_on_the_results": {"notes": ["Another structure of this formula, one built by analogy with a form of SbTe, in space group P-3m1, whose strongest bonds, judged by their lengths, form layers, lies 88 meV per atom below the crystal. That structure has a formation energy of 0.031 eV per atom and 26.7 Å³ per atom, and is listed with 12 atoms in its primitive cell. On its own mesh of k-points, that structure's gap is zero in r²SCAN+rVV10.", "The relaxed crystal is itself among the listed phases, one from the Materials Project, and the Materials Project or the COD lists a sample in its space group.", "No moments survive from a start with parallel spins."]}, "run_times": {"relaxation_and_ground_state": ["r²SCAN+rVV10 single point, 3 runs (2 atoms): from 1 s (10×10×10 k-mesh, light settings) to 8 s (10×10×10 k-mesh, spin-polarised, light settings) on 4 vCPUs, summing to 15 s.", "r²SCAN+rVV10 relaxation, 2 runs (2 atoms, 4 steps): 8 s (12×12×12 k-mesh) and 28 s (16×16×16 k-mesh) on 4 vCPUs.", "r²SCAN+rVV10 single point with band energies (2 atoms, 1,024 k-points, bands at 145 k-points): 5 s on 4 vCPUs (Intel Xeon 6975P-C).", "r²SCAN+rVV10 single point with density of states (2 atoms, 14×14×14 k-mesh): 3 s on 4 vCPUs (AMD EPYC 9R45).", "r²SCAN+rVV10+SOC single point with density of states (2 atoms, 14×14×14 k-mesh): 4 s on one H100 GPU.", "Together these used 3.9 vCPU-minutes and 4 s of an H100."]}}